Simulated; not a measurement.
{"material": "amorphous Ba₀.₇Mg₀.₃O₁ on 4H-SiC", "family": "amorphous insulators on GaN and silicon carbide", "design": {"channel": "4H-SiC", "host": "Ba", "guest": "Mg", "share": 0.3, "nitrogen": 0}, "what": "one cell of amorphous Ba₀.₇Mg₀.₃O₁", "formula": "Ba35Mg15O50", "method": "Quenched from the melt with the learned potential PET-MAD, which also gave the vibrations, and relaxed with its cell in r²SCAN (our DFT code). The gap with vibrations is from one snapshot, so its difference from the gap at rest is noisy. A gap is at Γ. It passes over one filled level for every 20 anions, and up to as many empty ones that are spread over fewer than ten atoms. Our DFT code is version 0.2.0, and VASP is version 6.6.1, in our patched build r10. PET-MAD gives forces in two ways, as the gradient of its energy and by a quicker direct prediction, which needn't agree with it. This cell was quenched with the gradient, and the glasses in the method's own check against measurements with the direct forces. The optical permittivity is from r²SCAN in VASP.", "check_against_measurements": {"summary": "Barriers for holes were compared with 18 photoemission values from three groups, mostly of simple oxides on GaN. A change of insulator within one group's values was 0.63 eV off, against 1.03 eV for predicting no change, but among the metal oxides alone it was hardly better than predicting no change. Barriers for electrons failed the same check (1.6 eV off, no better than no change), and oxynitrides, the interface's own dipole and the other properties are unchecked.", "properties": {"barrier for holes": {"bar": "missed, with an error in a change of 0.63 eV, where 0.5 was allowed and predicting no change gives 1.03", "least_change_taken_as_resolved": "0.65 eV"}}, "failed": {"barrier for electrons": "an error in a change of 1.63 eV, against a bar of 0.50 and 1.60 for predicting no change"}}, "known_limit": "Against 12 measured cases on GaN and SiC, ten of this method's conduction edges were within about 0.8 eV, as often high as low. MgO's was about 3 eV too low, and that of an oxide of Al and Ti 1.5 eV too high. So a change in the barrier for electrons between insulators was no better than predicting none.", "caveats": ["By our own rule, a cell is partly crystallised if its cations' strongest Bragg peak is over half a perfect crystal's. Glassy ones have 0.15 to 0.4 of it, and some lie between.", "The hybrid's gaps of these glasses can miss those of real films by about 2 eV either way. Silica's is 9.9 eV against a measured 8.9 (Afanas'ev and Stesmans, 2000), and MgO's barriers on GaN are 2.3 eV for holes and 0.1 for electrons, against a measured 1.2 and 2.8 (Supardan and colleagues, 2019)."], "quench_ps": 13.8, "partly_crystallised": false, "density_g_cm3": 5.017, "optical_permittivity_zz": 3.582, "gap_ev": {"r2scan": 2.883, "hse06": 3.734, "dielectric_dependent_pbe0": 4.698, "dielectric_dependent_pbe0_with_vibrations": 4.601}, "cations": {"Ba": {"anions_around": 5.2, "median_bond_angstrom": 2.686}, "Mg": {"anions_around": 4.0, "median_bond_angstrom": 1.988}}, "largest_force_left_ev_angstrom": 0.043, "structure_from_learned_potential": {"lattice_angstrom": [[12.702, 0.0, 0.0], [0.0, 12.702, 0.0], [0.0, 0.0, 12.702]], "sites_fractional": [["Ba", 0.0116, 0.4434, 0.8909], ["Ba", 0.7036, 0.6151, 0.4188], ["Ba", 0.0756, 0.1752, 0.6504], ["Ba", 0.7715, 0.6789, 0.1413], ["Ba", 0.2268, 0.7874, 0.0421], ["Mg", 0.7656, 0.5787, 0.9166], ["O", 0.1688, 0.6056, 0.6389], ["Ba", 0.2399, 0.9624, 0.4867], ["O", 0.4838, 0.3071, 0.3726], ["O", 0.7145, 0.2494, 0.3455], ["O", 0.8679, 0.4776, 0.5613], ["O", 0.2378, 0.0074, 0.6751], ["O", 0.3685, 0.0364, 0.1186], ["Ba", 0.3027, 0.2704, 0.4506], ["Mg", 0.0884, 0.7407, 0.6155], ["O", 0.1083, 0.7995, 0.4755], ["O", 0.5665, 0.9157, 0.6819], ["O", 0.8849, 0.5599, 0.0147], ["Ba", 0.8611, 0.377, 0.3863], ["O", 0.7171, 0.3238, 0.7181], ["Ba", 0.0699, 0.2044, 0.3134], ["O", 0.2237, 0.9492, 0.9264], ["Ba", 0.4752, 0.6303, 0.2302], ["O", 0.4168, 0.7287, 0.0666], ["Ba", 0.763, 0.8371, 0.6357], ["O", 0.9144, 0.281, 0.988], ["Ba", 0.5202, 0.659, 0.9215], ["Ba", 0.9646, 0.7243, 0.8527], ["O", 0.3696, 0.5501, 0.3853], ["O", 0.2128, 0.3107, 0.6182], ["O", 0.4679, 0.9374, 0.9131], ["Mg", 0.8473, 0.6026, 0.6456], ["O", 0.1644, 0.8919, 0.2039], ["Mg", 0.6047, 0.3341, 0.2775], ["O", 0.4825, 0.2642, 0.7206], ["Ba", 0.7973, 0.397, 0.0997], ["Ba", 0.238, 0.7421, 0.3404], ["Mg", 0.2027, 0.6561, 0.7809], ["O", 0.9368, 0.7253, 0.65], ["O", 0.8318, 0.5324, 0.7829], ["Ba", 0.4266, 0.0829, 0.697], ["Mg", 0.0374, 0.2693, 0.0796], ["O", 0.9102, 0.0806, 0.2583], ["O", 0.6056, 0.2988, 0.1264], ["Mg", 0.7194, 0.8774, 0.2924], ["Ba", 0.5952, 0.2716, 0.5547], ["Ba", 0.0845, 0.4481, 0.5542], ["Ba", 0.6527, 0.9302, 0.8659], ["Mg", 0.1481, 0.9501, 0.7883], ["O", 0.1483, 0.3728, 0.0357], ["Ba", 0.3142, 0.3289, 0.7942], ["O", 0.0472, 0.0597, 0.8371], ["O", 0.8483, 0.8395, 0.2129], ["Ba", 0.6012, 0.2728, 0.8822], ["O", 0.7087, 0.0999, 0.9436], ["O", 0.1256, 0.1313, 0.0957], ["O", 0.3689, 0.8032, 0.4992], ["O", 0.4327, 0.391, 0.9469], ["Mg", 0.4911, 0.4569, 0.4015], ["Ba", 0.5386, 0.8978, 0.4822], ["Ba", 0.8735, 0.1693, 0.8421], ["Mg", 0.8493, 0.3943, 0.6922], ["O", 0.8781, 0.5892, 0.3007], ["O", 0.4501, 0.0771, 0.4984], ["O", 0.6409, 0.506, 0.9882], ["O", 0.9636, 0.3341, 0.2039], ["Ba", 0.7383, 0.1345, 0.1484], ["Ba", 0.6195, 0.506, 0.7103], ["Ba", 0.3668, 0.6143, 0.5733], ["Mg", 0.1565, 0.0934, 0.9435], ["O", 0.398, 0.4472, 0.1653], ["O", 0.7641, 0.8719, 0.4439], ["O", 0.1776, 0.3939, 0.3449], ["Mg", 0.3537, 0.0259, 0.9633], ["O", 0.3575, 0.6504, 0.7952], ["O", 0.7194, 0.7301, 0.9152], ["O", 0.2561, 0.1059, 0.3234], ["O", 0.7066, 0.6599, 0.6147], ["O", 0.2205, 0.6038, 0.1979], ["Ba", 0.983, 0.9624, 0.1343], ["Ba", 0.3141, 0.2603, 0.0903], ["Ba", 0.0406, 0.5156, 0.1883], ["Ba", 0.2831, 0.5259, 0.0108], ["O", 0.1393, 0.7993, 0.7537], ["O", 0.6118, 0.4862, 0.3028], ["O", 0.9642, 0.2122, 0.4809], ["O", 0.1269, 0.6239, 0.9095], ["O", 0.9771, 0.3249, 0.7331], ["O", 0.5373, 0.4733, 0.5448], ["Ba", 0.9358, 0.7702, 0.3845], ["Ba", 0.8159, 0.0896, 0.421], ["O", 0.2971, 0.1616, 0.9115], ["Ba", 0.5143, 0.8995, 0.1172], ["Mg", 0.5231, 0.4181, 0.0695], ["Ba", 0.3709, 0.8441, 0.7549], ["Ba", 0.4698, 0.1183, 0.3026], ["Mg", 0.2841, 0.4817, 0.2753], ["Mg", 0.2302, 0.0321, 0.1897], ["O", 0.633, 0.0008, 0.2589], ["O", 0.6219, 0.7592, 0.2694]]}, "structure_after_r2scan": {"lattice_angstrom": [[12.408, 0.235, 0.445], [0.235, 12.966, 0.548], [0.445, 0.548, 12.326]], "sites_fractional": [["Ba", 0.006, 0.4672, 0.8704], ["Ba", 0.7059, 0.6101, 0.4492], ["Ba", 0.0569, 0.179, 0.6473], ["Ba", 0.767, 0.668, 0.1529], ["Ba", 0.2395, 0.7853, 0.0542], ["Mg", 0.746, 0.5821, 0.9268], ["O", 0.1657, 0.5801, 0.6905], ["Ba", 0.2427, 0.9594, 0.4716], ["O", 0.4857, 0.3083, 0.4022], ["O", 0.7253, 0.2504, 0.3428], ["O", 0.8428, 0.4956, 0.5706], ["O", 0.2037, 0.0127, 0.6579], ["O", 0.3841, 0.0379, 0.0915], ["Ba", 0.2828, 0.2835, 0.4226], ["Mg", 0.0814, 0.714, 0.6433], ["O", 0.0998, 0.7592, 0.4895], ["O", 0.6992, 0.9896, 0.619], ["O", 0.8752, 0.5577, 0.009], ["Ba", 0.8671, 0.376, 0.3927], ["O", 0.7118, 0.298, 0.7441], ["Ba", 0.0524, 0.1732, 0.303], ["O", 0.222, 0.952, 0.9179], ["Ba", 0.4973, 0.6231, 0.2088], ["O", 0.4424, 0.7652, 0.0602], ["Ba", 0.8408, 0.8434, 0.6024], ["O", 0.9052, 0.2784, 0.9937], ["Ba", 0.5319, 0.7009, 0.8982], ["Ba", 0.9447, 0.7416, 0.9036], ["O", 0.3753, 0.5536, 0.3916], ["O", 0.2166, 0.2921, 0.6128], ["O", 0.4708, 0.9752, 0.8329], ["Mg", 0.8116, 0.6083, 0.678], ["O", 0.1699, 0.8957, 0.2148], ["Mg", 0.6045, 0.3343, 0.288], ["O", 0.472, 0.2739, 0.7166], ["Ba", 0.796, 0.3951, 0.1111], ["Ba", 0.2606, 0.7356, 0.3578], ["Mg", 0.1944, 0.6629, 0.8127], ["O", 0.9367, 0.6841, 0.711], ["O", 0.7726, 0.5081, 0.7993], ["Ba", 0.3789, 0.1154, 0.6707], ["Mg", 0.0412, 0.2747, 0.0632], ["O", 0.9107, 0.0604, 0.2491], ["O", 0.6012, 0.2949, 0.1359], ["Mg", 0.739, 0.8732, 0.2753], ["Ba", 0.6167, 0.2729, 0.5688], ["Ba", 0.0718, 0.4664, 0.5611], ["Ba", 0.6698, 0.9401, 0.8173], ["Mg", 0.1288, 0.9492, 0.7915], ["O", 0.1563, 0.3698, 0.9957], ["Ba", 0.2869, 0.3434, 0.7885], ["O", 0.0311, 0.0581, 0.8517], ["O", 0.8543, 0.8343, 0.1627], ["Ba", 0.5455, 0.2004, 0.8949], ["O", 0.6958, 0.0668, 0.9604], ["O", 0.1298, 0.1344, 0.0852], ["O", 0.3772, 0.7907, 0.5279], ["O", 0.4411, 0.3748, 0.9419], ["Mg", 0.4986, 0.4581, 0.4216], ["Ba", 0.5716, 0.8761, 0.4864], ["Ba", 0.8542, 0.1778, 0.8524], ["Mg", 0.8265, 0.3975, 0.7031], ["O", 0.8936, 0.5865, 0.2938], ["O", 0.4284, 0.0306, 0.4918], ["O", 0.6074, 0.5364, 0.013], ["O", 0.9782, 0.3343, 0.199], ["Ba", 0.7469, 0.137, 0.1493], ["Ba", 0.5757, 0.4523, 0.7693], ["Ba", 0.3712, 0.6019, 0.5973], ["Mg", 0.1571, 0.0976, 0.9305], ["O", 0.3873, 0.4388, 0.1699], ["O", 0.8046, 0.8457, 0.4129], ["O", 0.1618, 0.428, 0.3571], ["Mg", 0.3573, 0.0193, 0.9382], ["O", 0.3525, 0.661, 0.8138], ["O", 0.7301, 0.7377, 0.9184], ["O", 0.2622, 0.1127, 0.3011], ["O", 0.7006, 0.7098, 0.623], ["O", 0.2347, 0.6246, 0.1992], ["Ba", 0.9928, 0.9689, 0.1033], ["Ba", 0.3095, 0.2523, 0.0826], ["Ba", 0.0531, 0.5181, 0.1766], ["Ba", 0.2939, 0.5239, 0.0042], ["O", 0.1334, 0.8009, 0.7589], ["O", 0.6246, 0.4815, 0.3097], ["O", 0.9467, 0.2, 0.4813], ["O", 0.1207, 0.6335, 0.9551], ["O", 0.972, 0.3436, 0.7238], ["O", 0.5483, 0.483, 0.5626], ["Ba", 0.9741, 0.7639, 0.331], ["Ba", 0.7964, 0.0772, 0.4315], ["O", 0.2989, 0.1616, 0.8878], ["Ba", 0.5547, 0.9157, 0.1052], ["Mg", 0.5184, 0.4117, 0.0679], ["Ba", 0.3483, 0.8527, 0.7244], ["Ba", 0.4765, 0.1194, 0.3111], ["Mg", 0.2866, 0.4996, 0.2831], ["Mg", 0.2417, 0.0285, 0.1776], ["O", 0.6418, 0.9989, 0.2747], ["O", 0.6213, 0.7691, 0.272]]}, "run_times": ["r²SCAN and HSE06 on the channel's crystal in our DFT code (8 atoms): 8 s on 16 vCPUs (Intel Xeon).", "melt and quench of the insulator on the channel with PET-MAD, 10 runs (272 atoms): 622 to 1,940 s each on 16 vCPUs (AMD EPYC, Intel Xeon).", "r²SCAN relaxation of the stack in our DFT code, 10 runs (368 atoms): 231 to 931 s each on 16 vCPUs (AMD EPYC, Intel Xeon).", "melt, quench and vibrations of the glass with PET-MAD, on its energy's gradient, 6 runs (100 atoms): 2,851 to 3,107 s each on 4 vCPUs (AMD EPYC).", "r²SCAN relaxation of the glass in our DFT code, 6 runs (100 atoms): 219 to 589 s each on 16 vCPUs (AMD EPYC).", "levels of the glass in our DFT code, once with HSE06 and twice with dielectric-dependent PBE0, 6 runs (100 atoms): 309 to 844 s each on 16 vCPUs (AMD EPYC, Intel Xeon)."]}